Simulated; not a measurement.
{"formula": "ZnSiN2", "space_group": "Pna2_1", "property": "point defect", "of": {"defect": "Si on Zn's site"}, "method": {"name": "r²SCAN supercell at one k-point, searched from several starting structures in PBEsol, corrected for its size, and set against HSE06's band edges, with the energies of the states that are stable or nearly so from a larger supercell of 160 atoms", "program": "VASP 6.6.1, with our DFT code for the band edges and the permittivity, and pydefect 0.10.1 for the correction", "known_error": "This sort of defect wasn't checked systematically, but donors' levels deeper than 0.1 eV were 0.4 eV from measured ones on average, and anion vacancies' 0.6 eV; formation energies were 0.5 eV off for Schottky and Frenkel pairs, nearly all in halides, and a like calculation of neutral oxygen vacancies was 0.8 eV off; those tests had no larger supercell."}, "notes": ["Charges from +2 to 0 were calculated, in a supercell of 64 atoms whose images lie 9.6 Å apart. There, at one mean-value k-point, away from Γ, VASP relaxed 16 defect structures with PBEsol, and then, with r²SCAN, the best at each charge that the defect held. A relaxation stops, often at its first step in the second functional, once it is predicted to gain under 4 meV more in the first or 8 meV in the second, and that gain is counted. One that runs out of steps may have up to 50 meV left. The size correction (after Kumagai and Oba) uses a static permittivity of 9.0 to 9.8 by axis.", "The remaining notes are on the crystal's structure and ground state.", "The gap in r²SCAN is typically 20 to 30% too narrow, by our tests."], "caution": "Some of these results are doubtful; see the notes after them.", "structure": {"cell": {"a": 5.235, "b": 6.254, "c": 5.022}, "sites": [["Zn", "4a", 0.0836, 0.1245, 0], ["Si", "4a", 0.0727, 0.6251, 0.001], ["N", "4a", 0.0555, 0.5988, 0.3469], ["N", "4a", 0.1077, 0.1519, 0.4055]], "relaxed_in": "r²SCAN", "starting_structure": "a calculated one from the Materials Project"}, "values": {"host_band_gap_eV": 4.85, "stable_charges": null, "transition_levels": [{"charges": "+2/+1", "above_valence_band_eV": null, "below_conduction_band_eV": null}, {"charges": "+1/0", "above_valence_band_eV": null, "below_conduction_band_eV": null}], "formation_energy_with_fermi_level_at_valence_band_top_eV": {"+2": -3.44, "+1": null, "0": 4.88}, "formation_energy_with_fermi_level_in_mid_gap_eV": 1.41, "growth_for_these_energies": {"favours_the_defect": "most", "chemical_potentials_from_elements_at_0_K_eV": {"Si": -1.25, "Zn": 0.0}, "in_equilibrium_with": ["elemental Zn", "solid Si₃N₄ from the Materials Project"]}, "opposite_growth": {"chemical_potentials_from_elements_at_0_K_eV": {"Si": -1.81, "Zn": 0.0}, "in_equilibrium_with": ["N₂ gas at 1000 K and 1 bar", "elemental Zn"], "adds_to_formation_energy_eV": 0.56}, "unpaired_electrons": {"+2": 0, "+1": 1, "0": 0}}, "ground_state": {"method": "r²SCAN", "program": "our DFT code", "energy_above_hull_meV_per_atom": 0, "magnetic_order": "none"}, "notes_on_the_results": {"notes": ["Aligned by the mean electrostatic potential, HSE06's valence-band top lies 0.70 eV below r²SCAN's, and its conduction-band bottom 0.24 eV above r²SCAN's, whose gap is 3.91 eV with the supercell's settings. Unless it is said below, a deep level stays put while those edges move, so its depth changes by that edge's shift.", "With r²SCAN, VASP also relaxed the states that are stable or nearly so in a larger supercell, of 160 atoms whose images lie 12.5 Å apart, and corrected them likewise. That changed their energies by −0.01 eV at +2, 0.00 eV at +1, 0.00 eV at +1 with the electron trapped and +0.01 eV at 0. The results include those changes, while the structures, the relaxation that follows a capture and any other state's energy are the first cell's. Counting from the valence-band top, the first cell alone gave (+2/+1) at 4.07 eV; (+1/0) at 4.23 eV. Not all of that is settled.", "At a charge of +2, it has 4 N at 1.80 to 1.83 Å, where Zn had 4 N at 2.04 Å. At a charge of 0, it has 3 N at 1.76 to 1.89 Å, where Zn had 4 N at 2.04 Å (of which 1 N is now 3.00 Å away), and lies 0.9 Å off the site. At a charge of +1 the defect has the localised electron. 30% of its orbital is on one Si, with 37% in all on three N nearby. The Si's 4 bonds to N, of 1.80 to 1.83 Å, lengthen by between 0.06 and 0.13 Å. The Si moves 0.20 Å relative to those neighbours.", "The following capture's numbers are only for information, and aren't settled, since the energy of one of its two charges isn't. At a charge of +1 the defect can capture a hole from the valence-band top, which frees 4.07 eV. The atoms then move, by 2.2 amu^½ Å in mass-weighted distance, and give 1.52 eV to phonons, so the emission peaks at 2.55 eV. Of that relaxation, 0.25 eV is the correction for the cell's size, mostly for the ions' polarisation beyond it. The motion and its forces are only those within the cell. By the forces that set off that motion, the phonons' mean energy is 71 meV, and so the Huang–Rhys factor is 21. That makes the band 0.78 eV wide at half its height in the cold, and 0.83 eV at 300 K. The two states' parabolas cross 1.1 eV up, which is the classical barrier to capture without light. Any error in HSE06's gap passes into these energies.", "No run was made at a negative charge, since the search stops where PBEsol shows no level of the defect's own for more electrons, so such a state isn't ruled out.", "At a charge of +1 the electron is loosely trapped. In our tests such ones came out up to 1.1 eV deeper than in HSE06, so that charge's energy and levels aren't settled.", "These numbers aren't settled, and are only for information. The charges that came out stable are +2, +1 and 0. With the Fermi level at the valence-band top, the formation energy came out at 0.63 eV at a charge of +1. A localised carrier's energy is from an orbital of the distorted cell without it, and moves with its band edge from r²SCAN to HSE06. Counted from the valence-band top, the runs put the level (+2/+1) at 4.07 eV and the level (+1/0) at 4.25 eV.", "N₂ is taken as no richer than at 1000 K and 1 bar, and all else is at 0 K. With the Fermi level less than 1.72 eV above the valence-band top its energy is below zero, so it would form until it had pushed the Fermi level back.", "Only the nearest neighbours are listed, so longer bonds may be left out. HSE06 often makes so wide a gap too narrow, by a few tenths of an eV or, in the widest, by over 2 eV, so levels may lie further from one edge or both than is given, and one just inside the true gap may be missed. The edges' error also passes into the formation energies of charged states, and of those with a shallow or localised carrier."]}, "run_times": {"this_property": ["Our DFT code, r²SCAN single point (16 atoms, 72 k-points): 8 s on 4 vCPUs (Intel Xeon 6975P-C).", "Our DFT code, HSE06 single point with band energies (16 atoms, 36 k-points, bands at 8 k-points): 66 s on 16 vCPUs (AMD EPYC).", "Our DFT code, r²SCAN single point with band energies (16 atoms, 108 k-points, bands at 4 k-points): 10 s on 4 vCPUs (AMD EPYC).", "Our DFT code, r²SCAN DFPT Γ-point phonons, permittivity and Born charges with their ground state (16 atoms, 72 k-points, further k-points of its own for the field's response): 4 s on one H100 GPU.", "pydefect, finite-size charge corrections, 18 runs: 2 to 3 s each on 4 vCPUs, summing to 40 s.", "Its runs, timed or not, include those on the perfect crystal, and any on an element, but not those behind its hull of competing phases."]}}